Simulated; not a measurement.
{"property": "binding of a point defect to a dislocation", "host": "SiC", "host_structure": "4H", "dislocation": "basal 90° Shockley partial", "burgers_vector": "1/3⟨1-100⟩, 1.78 Å long", "line": "⟨11-20⟩", "glide_plane": "(0001)", "core": "Si core", "form": "glide set, with the single-period reconstruction, which in r²SCAN lies 0.08 eV/Å above the lowest form found", "defect": "interstitial O", "series": ["Interstitials at the basal 90° Shockley partial (Si core; single period) in 4H-SiC, by defect", "Interstitial O at the dislocations of 4H-SiC, by dislocation"], "definition": "The defect's energy in the perfect crystal less that at its best place found at the core, each over the same cell without it, so that a positive value means attraction. The defect is defined by the atoms added and removed, and may take any shape. The main value has the Fermi level at the middle of each method's own gap, and on each side the charge that HSE06 makes stable there, among those found. The cores' own bands keep their filling.", "cell": "A periodic cell of 896 atoms, 12.3 Å long along the line, has two straight dislocations of opposite sign, joined by a ribbon of single Shockley stacking fault. Each lies 19 Å from the nearest other, and the cell was strained to cancel its mean stress, except along the line. The two cores are chemically unlike. One dislocation takes the defect.", "method": "Plane-wave PAW DFT in our DFT code, at 0 K, with no vibrations or spin–orbit coupling. Every run has a cutoff of 330 eV (the middle of its fade, and below the program's default for many elements) and Gaussian smearing of 0.01 eV. r²SCAN relaxed the structures, at its own lattice. The values in HSE06 and a dielectric-dependent r²SCAN hybrid (15.1% exact exchange, which is 1/ε∞ in r²SCAN) are single points on those. Each supercell's energy follows our DFT code's search for lower electronic states, magnetic ones included. The reference is a perfect supercell of 896 atoms with the same length along the line. Forces are under 0.02 eV/Å, at the k-point (¼, ¼, ¼). Charged cells have Kumagai and Oba's correction, with r²SCAN's static permittivity (a mean of 10.0), and the two cells are aligned by the potential at the atoms farthest from the cores. A charge counts only where our own test finds its carriers bound to the defect, and not spread through the cell or along a core. A carrier that only a hybrid's own relaxation would trap is missed.", "search": "At the core the learned potential PET-MAD made 96 relaxations, from unlike hollows and other places and from random leaps. At each charge of the main search another learned potential relaxed 76 starts. In 240 more in all, the interstitial had changed places with a near atom. DFT relaxed 22 structures: the lowest of those, and at other charges its own lowest and some with a bond opened. The perfect crystal was searched likewise, with 17 in DFT.", "known_errors": "This kind of calculation missed its small check against measurements. In Si, r²SCAN binds neutral O 44% and neutral B 90% more strongly than measured, and neutral Au 53% more weakly, though measurements average over sites. A weaker check of sites, mostly against images of nitride alloys, passed with 9 of 10: in eight cases in GaN, AlN and diamond (four from one experiment) r²SCAN puts the solute on the observed side of the core, as its size alone would, and in GaN it picks the dislocation that gathers more Al, but not the one that gathers more Mg. Binding energies in other hosts, and the charge levels, are unchecked. In 15 repeats, a cell with 1.8 times the atoms changed r²SCAN's binding by 0.025 eV (3%) on average, and by up to 0.08 eV (20%) for a charged dopant in GaAs. In 5, a longer line changed it by 0.016 eV (1%) on average. In 29 random cases, two searches from different seeds, one twice as wide and neither with exchanges of atoms, gave main values within 0.05 eV in 25. For a vacancy and an interstitial in SiC they differed by 0.6 and 0.7 eV (19 and 66%). In 6 cases the energy at some charge differed by over 0.1 eV, so the other charges and the levels are less sure. On 67 bindings in 14 semiconductors, r²SCAN in VASP differed by 0.024 eV (2%) on average, and at most by 0.18 eV (43%), for Cu in InP. That leaves out five in which VASP ended in another spin state, and those in which it gave no value. In 58 tests of r²SCAN, PBEsol and RPBE on small cells, these settings gave forces within 0.5% of those at 600 eV with the default cores.", "doubts": ["Some of these results are doubtful; see the notes after them."], "charge": {"at_the_core": 0, "in_the_perfect_crystal": 0}, "binding_energy_eV": {"r²SCAN": 3.73, "HSE06": 3.59, "dielectric-dependent r²SCAN hybrid": 3.8}, "agreement": "All find attraction. They span 0.21 eV, or 6% of their mean size.", "by_charge": {"+2": {"r²SCAN at the core": "3 Si at 1.62–1.78 Å, 0.0 μB", "r²SCAN in the perfect crystal": "leaves holes in a band"}, "+1": {"r²SCAN at the core": "3 Si at 1.62–1.84 Å, 1.0 μB", "r²SCAN in the perfect crystal": "1 C + 2 Si at 1.39–1.77 Å, 1.0 μB", "binding_eV": {"r²SCAN": 3.98}}, "0": {"r²SCAN at the core": "2 Si at 1.59–1.61 Å, 0.0 μB", "r²SCAN in the perfect crystal": "1 C + 1 Si at 1.41–1.59 Å, 0.0 μB", "binding_eV": {"r²SCAN": 3.73, "HSE06": 3.59}}, "−1": {"r²SCAN at the core": "2 Si at 1.59–1.61 Å, 1.0 μB, but not stable while the clean core is neutral, so the core itself may hold these carriers", "r²SCAN in the perfect crystal": "3 Si + 1 C at 1.72–2.09 Å, 1.0 μB, and metastable, as freeing carriers to a band gains 0.77 eV"}, "−2": {"r²SCAN at the core": "2 Si at 1.60–1.61 Å, 0.0 μB, but not stable while the clean core is neutral, so the core itself may hold these carriers", "r²SCAN in the perfect crystal": "4 Si at 1.77–1.79 Å, 0.0 μB"}}, "charge_levels": {"about": "Transitions between the charges that count, in eV above the perfect crystal's valence edge, so with no shallow, hydrogen-like ones. HSE06 has only the charges that r²SCAN makes stable in or near its gap, at the core or in the crystal. The core's are given only within the window in which the clean core stays neutral, as judged by the clean array's bands and by opening a bond to trap two carriers.", "r²SCAN": {"crystal's_gap": 2.61, "in_the_perfect_crystal": {"+1/0": 0.11, "0/−2": 2.03}, "window": [0.51, 2.07], "at_the_core": "none found", "binding_eV_with_the_Fermi_level_at_the_window's_ends": [3.79, 3.65]}, "HSE06": {"crystal's_gap": 3.14, "in_the_perfect_crystal": {"+1/0": 0.41, "0/−2": 2.5}, "window": [0.76, 2.61], "at_the_core": {"+2/0": 0.9}, "binding_eV_with_the_Fermi_level_at_the_window's_ends": [3.86, 3.37]}}, "by_place": {"about": "r²SCAN's binding at each unlike place that it relaxed, with the charge 0 there and in the perfect crystal.", "columns": ["x from the core's middle (Å)", "y", "the clean site's volume (% over the crystal's)", "nearest atoms", "binding (eV)"], "rows": [[-0.1, 0.2, 5.0, "2 Si at 1.59–1.61 Å", 3.73], [2.5, 0.4, 2.8, "2 Si at 1.57–1.63 Å", 3.46], [-2.7, 0.2, 2.5, "2 Si at 1.58–1.64 Å", 3.43], [-0.3, -1.6, 5.9, "1 C + 1 Si at 1.44–1.63 Å", 2.73]]}, "structures_in_r²SCAN": {"about": "Of the main states. Atoms are given in Å from the guest, with z along the line, and at the core y normal to (0001). The crystal's nearest neighbours are 1.89 Å apart. An interstitial's clean site is the six nearest atoms of the clean cell. A Löwdin charge depends on its basis, and suits only a comparison of the two places.", "clean_core": {"period_ang": 3.08, "in_6.16_ang_of_line": {"rings_of_3_4_5_or_7_atoms": {"5": 2, "7": 6}, "atoms_without_their_four_usual_neighbours": {"Si bonded to 3 C and 1 Si": 4}}, "shortest_and_longest_bonds_ang": {"Si–C": [1.84, 2.02], "Si–Si": [2.39, 2.39]}, "least_and_greatest_bond_angle_deg": [95, 134]}, "at_the_core": {"ang_from_the_core's_middle": 0.2, "side": "level with its middle", "clean_site's_Voronoi_volume_percent_over_the_crystal's": 5.0, "electron's_potential_energy_at_the_clean_site_over_the_far_atoms'_eV": -0.0, "nearest_atoms": "2 Si at 1.59–1.61 Å", "host_atoms_that_moved_over_0.3_bonds": 0, "Lowdin_charge_e": -0.82, "moment_added_to_the_cell_muB": 0.0, "atoms": ["O 0.00 0.00 0.00", "Si -1.43 0.56 -0.42", "Si 1.40 0.54 0.59", "C 2.09 -0.18 -0.96", "C -2.04 -0.20 1.16", "Si 1.53 -2.02 -0.73", "Si -1.52 -2.04 0.97", "C 0.46 -2.60 0.85", "Si 1.15 0.54 -2.48", "C -1.33 2.39 -0.61", "C 1.31 2.37 0.80", "C -2.00 -0.21 -1.99", "C 1.98 -0.20 2.18", "Si -1.14 0.55 2.69", "Si 0.43 2.98 -0.71", "Si -1.52 -2.06 -2.11"]}, "in_the_perfect_crystal": {"nearest_atoms": "1 C + 1 Si at 1.41–1.59 Å", "host_atoms_that_moved_over_0.3_bonds": 0, "Lowdin_charge_e": -0.57, "moment_added_to_the_cell_muB": 0.0, "relaxation_volume_from_the_cell's_pressure_ang3": 10.0, "atoms": ["O 0.00 0.00 0.00", "C 0.30 1.28 0.51", "Si 0.24 -1.52 0.42", "Si -0.63 1.56 -1.09", "C -0.66 -1.92 -1.15", "Si 2.11 1.55 0.48", "Si -0.64 1.55 2.07", "C 0.25 0.81 -2.59", "C -2.37 0.81 -1.08", "C -0.62 -1.81 2.02", "C 2.06 -1.81 0.47", "Si -2.37 -1.11 -1.09", "Si 0.25 -1.11 -2.60", "C -2.37 0.81 2.00", "C 2.92 0.81 -1.05", "Si -2.38 -1.10 1.99", "Si 2.92 -1.10 -1.06"]}}, "notes_on_the_results": {"doubts": ["With the guest taken out again, the dislocation relaxed up to 0.33 eV below the clean cell in r²SCAN. In every method such a fall is taken off the binding of each state whose core has changed in that way, which the main one's hasn't. A state that is only about halfway there is unsure by the whole fall, and a level includes any difference between its two charges' falls."]}, "run_times": ["r²SCAN relaxation of the host alone in the dipole's cell, with a search for lower electronic states, in our DFT code (896 atoms): 529 s on 32 vCPUs (AMD EPYC).", "a search of a defect's sites and shapes, with the learned potential PET-MAD, 2 runs (896 atoms): 447 to 729 s each on 16 vCPUs (AMD EPYC).", "r²SCAN relaxation of the defect in the dipole's cell, with a search for lower electronic states, in our DFT code, 22 runs (897 atoms): 33 to 95 s each on one H100.", "relaxations with a learned potential, and not DFT, 17 runs (897 atoms): 12 to 42 s each on one shared H100.", "r²SCAN relaxation of the host after the guest has left, in the dipole's cell, with a search for lower electronic states, in our DFT code, 7 runs (896 atoms): 33 to 37 s each on one H100.", "HSE06 single point of the defect in the dipole's cell, with a search for lower electronic states, in our DFT code, 4 runs (897 atoms): 64 to 70 s each on one H100.", "HSE06 single point of the host alone in the dipole's cell, with a search for lower electronic states, in our DFT code (896 atoms): 61 s on one H200.", "HSE06 single point of the host after the guest has left, in the dipole's cell, with a search for lower electronic states, in our DFT code (896 atoms): 61 s on one H100.", "r²SCAN relaxation of carriers that the clean core traps, in the dipole's cell, with a search for lower electronic states, in our DFT code, 2 runs (896 atoms): 951 to 1,239 s each on 32 vCPUs (AMD EPYC).", "HSE06 single point of carriers that the clean core traps, in the dipole's cell, with a search for lower electronic states, in our DFT code (896 atoms): 58 s on one H100.", "dielectric-dependent r²SCAN hybrid single point of the defect in the dipole's cell, with a search for lower electronic states, in our DFT code (897 atoms): 87 s on one H100.", "dielectric-dependent r²SCAN hybrid single point of the host alone in the dipole's cell, with a search for lower electronic states, in our DFT code (896 atoms): 83 s on one H100.", "r²SCAN relaxation of the host alone in the perfect supercell, with a search for lower electronic states, in our DFT code (896 atoms): 455 s on 32 vCPUs (AMD EPYC).", "r²SCAN relaxation of the defect in the perfect supercell, with a search for lower electronic states, in our DFT code, 17 runs (897 atoms): 34 to 181 s each on one H100.", "HSE06 single point of the defect in the perfect supercell, with a search for lower electronic states, in our DFT code, 3 runs (897 atoms): 69 to 73 s each on one H100.", "HSE06 single point of the host alone in the perfect supercell, with a search for lower electronic states, in our DFT code (896 atoms): 61 s on one H200.", "dielectric-dependent r²SCAN hybrid single point of the defect in the perfect supercell, with a search for lower electronic states, in our DFT code (897 atoms): 88 s on one H100.", "dielectric-dependent r²SCAN hybrid single point of the host alone in the perfect supercell, with a search for lower electronic states, in our DFT code (896 atoms): 88 s on one H100."]}